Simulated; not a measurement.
{"formula": "RbNa3Ca4Br12", "space_group": "Im-3", "property": "effective masses", "method": {"name": "r²SCAN+rVV10 without spin–orbit coupling or phonons, as the bare bands' conductivity masses, averaged over each edge's carriers at 300 K", "program": "The DFT code and BoltzTraP2 26.3.1", "known_error": "We have no test on bands as narrow as its holes', whose masses depend strongly on the functional, and whose real carriers often hop as small polarons, while in our tests the electrons' masses of 12 semiconductors were 8% off HSE06's."}, "notes": ["The distance to the next band is the least at one k-point, among the states within 0.1 eV of the edge.", "Spin–orbit coupling splits a degenerate valence top, and in our tests on nine cubic crystals made the holes' density-of-states mass 1.8 times lighter.", "The remaining notes are on the crystal's structure and ground state.", "The gap of a halide in r²SCAN+rVV10 is typically 25 to 35% too narrow, by our tests."], "caution": "Some of these results are doubtful; see the notes after them.", "values": {"electron_mass_mₑ": 0.36, "electron_density_of_states_mass_mₑ": 0.35, "effective_density_of_conduction_states_at_300_K_per_cm3": 5.2e+18, "conduction_bottom_at": "Γ", "distance_to_the_next_conduction_band_eV": 0.63, "hole_mass_mₑ": 3.8, "hole_density_of_states_mass_mₑ": 7.9, "effective_density_of_valence_states_at_300_K_per_cm3": 5.6e+20, "valence_top_at": "H", "distance_to_the_next_valence_band_eV": 0.0}, "structure": {"cell": {"a": 10.807}, "sites": [["Rb", "2a", 0, 0, 0], ["Na", "6b", 0, 0.5, 0.5], ["Ca", "8c", 0.25, 0.25, 0.25], ["Br", "24g", 0, 0.1819, 0.3043]], "relaxed_in": "r²SCAN+rVV10", "starting_structure": "a calculated one from the Alexandria database"}, "ground_state": {"method": "r²SCAN+rVV10", "program": "dft", "energy_above_hull_meV_per_atom": 27, "magnetic_order": "none"}, "notes_on_the_results": {"notes": ["Three bands meet at the valence top, to within 5 meV.", "With spin–orbit coupling the valence top is at Γ, so the holes' masses may differ from these."]}, "run_times": {"this_property": ["r²SCAN+rVV10 single point with band energies, 6 runs (20 atoms, 3×3×3 k-mesh): from 3 s (bands at 11 k-points) to 74 s (bands at 320 k-points) on 16 vCPUs, summing to 2.6 min.", "BoltzTraP2, band interpolation and Boltzmann transport (20 atoms, 13 bands, 222 irreducible k-points): 8 s on 4 vCPUs (Intel Xeon).", "Together these used 43 vCPU-minutes."]}}